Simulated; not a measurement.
{"fragment": "PF3", "formula": "PF3", "covered_by": "O*, 10 in the cell, or 9.8 a nm²", "face": "Ru(0001)", "about": "Part of a network of reactions for the thermal atomic layer deposition of Ru on itself. The slab was cut from the crystal at rev-vdW-DF2's lattice (a = 2.711, c = 4.276 Å), and is 6.4 Å thick, with its lowest 50% of atoms held. In rev-vdW-DF2's tests of this slab with Cl, CO and an adatom, a finer k-mesh than the energies' moved an energy of adsorption by up to 0.01 eV (0.5%), a wider cell (where the site was the same) by 0.01 eV (0.6%), and more held layers by 0.07 eV (3.3%), where the percentages are of those energies' mean size.", "method": "Plane-wave PAW DFT in our DFT code. rev-vdW-DF2 made the structures and vibrations, from starts that learned potentials proposed, and r²SCAN+rVV10, optB88-vdW and RPBE are single points on those structures. optB88-vdW is close kin to rev-vdW-DF2, so their agreement shows little. RPBE has no dispersion, so it binds large fragments too weakly, to the slab and to each other. A star marks what is adsorbed. Energies are electronic, with no zero-point energy unless they say so. PET-MAD ran with D3 dispersion. The slab is Ru64, with its lowest 32 atoms held, in a cell of 1.02 nm² by 22.5 Å, with a dipole correction. Its k-mesh is 2×2 shifted for structures and 3×3 shifted for energies, which are extrapolated from a Gaussian smearing of 0.2 eV. Each energy had a search for lower electronic states. rev-vdW-DF2's also tested for a magnet, and the other methods have spin only where it found one. In a bond or a structure the slab's atoms are marked (s) and the layer's (l), and z is from the slab's highest atom under the layer alone. Atoms count as bonded within 1.22 times the sum of their covalent radii plus 0.1 Å, and hollows of different stacking aren't told apart. Wavenumbers are with the slab held still, so by the reduced mass the stretch of a bond to one of its atoms is too low, by up to about half where that atom is much the lighter. The layer is held still too, so the stretch of a heavy atom's bond to one of its light atoms can be several times too low. The layer's copies are spectators, and whatever the equation names is added to them. Every structure has that same count, which stay whole on the slab but are arranged anew, and its energy is taken against the layer alone, as its own search arranged it, which needn't be the lowest way. What is added can squeeze the spectators into the rest of a small cell, which can cost more than on a wide face at this coverage. Only a metal atom that is added, bare or in a complex, may bond to spectators, and not if one of its ligands is their like. Any other bond to one counts as another species, and so as another step. Whether such a layer would form, or last at a process's temperature, isn't tested here.", "the_layer_alone_in_rev-vdW-DF2": {"copies_by_their_bonds": {"O to 3 Ru": 10}}, "known_errors": ["Against 9 binding energies of H, O and small molecules on Ru, Rh and Ir, derived from measurements, the mean absolute error was 0.33 eV (29% of the mean size) in rev-vdW-DF2, 0.49 (43%) in r²SCAN+rVV10, 0.33 (29%) in optB88-vdW and 0.29 (25%) in RPBE. In rev-vdW-DF2, all of them were too strong. RPBE's error is mostly that of NH₃ and two alkanes, which it binds too weakly or not at all. In rev-vdW-DF2, 7 differences between them of over 0.2 eV (0.61 on average) were 25% off, and 100% had the right sign. So rev-vdW-DF2 missed our pass mark (0.2 eV and 25%, with differences under 50% off and 85% right in sign). Trends between faces are barely tested. No measured case had a halogen, a precursor or a large ligand, or was on Mo or a compound.", "That check is of clean faces. Among spectators only two values were checked, water's binding among O on Ru and CO's barrier to burning among O on Rh (with 0.44 of a layer, against the measured 0.5), and the mean absolute error was 0.18 eV (20% of the mean size) in rev-vdW-DF2, 0.33 (37%) in r²SCAN+rVV10, 0.18 (21%) in optB88-vdW and 0.27 (30%) in RPBE. These are too few for a pass.", "A lower arrangement may exist. A fragment that is no step's reactant has seldom had such a start.", "Of 161 random states and tops on covered faces, a search twice as long from another seed found one lower by over 0.1 eV for 29 (18%), by 1.12 eV at most, and only a higher one for 25. It found one for 1 of the 2 that had none.", "In 14 random cases with no spin in the narrower cells, VASP's r²SCAN+rVV10 gave the saddles' heights over their two ends within 0.008 eV of this program's on average (1.0% of their mean size), and 0.04 eV at worst."], "search": "The learned potential PET-MAD relaxed 72 starts, and then 32 changes to the lowest. Some were set aside, as it broke up (3 starts). Another learned potential relaxed the lowest again. DFT relaxed 4 of the proposed structures.", "reaction": "PF3(g) → PF3*", "its_energy_eV": {"covered": {"rev-vdW-DF2": -1.43, "r²SCAN+rVV10": -1.9, "optB88-vdW": -1.43, "RPBE": -0.55, "range": "1.35 eV, 102% of their mean size (0.47 eV without RPBE)", "signs": "agree"}, "clean": {"rev-vdW-DF2": -1.81, "r²SCAN+rVV10": -2.24, "optB88-vdW": -1.8, "RPBE": -1.21}}, "rise_from_the_clean_face_eV": {"rev-vdW-DF2": 0.38, "r²SCAN+rVV10": 0.35, "optB88-vdW": 0.37, "RPBE": 0.66, "range": "0.31 eV, 70% of their mean size (0.03 eV without RPBE)", "signs": "agree"}, "in_rev-vdW-DF2": {"bonded": "P to 1 Ru", "bonded_on_the_clean_face": "P to 1 Ru", "bonds_to_the_slab_Å": {"P2–Ru(s)": [2.28]}, "own_bonds_Å": {"F1–P2": 1.56, "P2–F3": 1.57, "P2–F4": 1.57}, "bader_charge_e": 0.11, "bader_charges_e": {"F1": -0.78, "P2": 2.45, "F3": -0.78, "F4": -0.79}, "work_function_eV": {"the_layer_alone": 6.38, "with_it": 6.25}, "wavenumbers_cm-1": "36 52 83 176 186 187 352 357 481 828 854 868", "to_the_nearest_spectators_Å": ["F1–O(l) 2.69", "P2–O(l) 3.12", "F4–O(l) 3.18"], "structure_Å": "F1 0.00 0.00 3.09; P2 0.07 1.29 2.22; F3 -1.07 2.11 2.92; F4 1.31 1.97 2.91; Ru(s) 0.05 1.16 -0.06; O(l) 0.07 -2.03 1.33; O(l) 0.06 4.22 1.15; O(l) 2.78 4.20 1.19"}, "run_times": ["a search for a fragment's layers with the learned potential PET-MAD (82 atoms): 707 s on 16 vCPUs (AMD EPYC).", "anneals by molecular dynamics, and relaxations with a learned potential, and not DFT (74 atoms): 107 s on one shared H100.", "relaxations with a learned potential, and not DFT, 2 runs (74 to 78 atoms): 1 s each on one shared H100.", "rev-vdW-DF2 relaxation of a slab in our DFT code, 8 runs (74 to 78 atoms): 36 to 205 s each on 16 vCPUs (AMD EPYC, Intel Xeon).", "rev-vdW-DF2 single point on a slab in our DFT code, with a search for lower electronic states, 3 runs (74 to 78 atoms): 18 to 239 s each on 16 vCPUs (AMD EPYC).", "a search for a fragment's poses with the learned potential PET-MAD (68 atoms): 516 s on 16 vCPUs (AMD EPYC).", "a search for a fragment's poses among spectators with the learned potential PET-MAD (78 atoms): 261 s on 16 vCPUs (Intel Xeon).", "r²SCAN+rVV10 single point on a slab in our DFT code, with a search for lower electronic states, 2 runs (74 to 78 atoms): 125 to 352 s each on 16 vCPUs (AMD EPYC, Intel Xeon).", "optB88-vdW single point on a slab in our DFT code, with a search for lower electronic states, 2 runs (74 to 78 atoms): 40 to 101 s each on 16 vCPUs (AMD EPYC, Intel Xeon).", "RPBE single point on a slab in our DFT code, with a search for lower electronic states, 2 runs (74 to 78 atoms): 33 to 153 s each on 16 vCPUs (AMD EPYC, Intel Xeon).", "rev-vdW-DF2 force constants of an adsorbate by finite differences in our DFT code (78 atoms): 361 s on 16 vCPUs (AMD EPYC)."]}